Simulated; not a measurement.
{"material": "K₀.₅Na₀.₅Ta₀.₅Sb₀.₅O₃/La₀.₅Bi₀.₅Al₀.₅Ga₀.₅O₃ on La₀.₅Bi₀.₅Al₀.₅Ga₀.₅O₃(001)", "family": "junctions of perovskite oxides", "design": {"substrate": "La0.5Bi0.5Al0.5Ga0.5O3", "face": "001", "first": "K0.5Na0.5Ta0.5Sb0.5O3", "second": "La0.5Bi0.5Al0.5Ga0.5O3"}, "junction": "K₀.₅Na₀.₅Ta₀.₅Sb₀.₅O₃/La₀.₅Bi₀.₅Al₀.₅Ga₀.₅O₃ on La₀.₅Bi₀.₅Al₀.₅Ga₀.₅O₃(001)", "structure": "perovskite", "substrate": "La₀.₅Bi₀.₅Al₀.₅Ga₀.₅O₃", "face": "(001)", "method": {"program": "dft", "version": "0.2.0 for most permittivities and relaxations of superlattices", "settings": "PAW at 520 eV. Each layer is relaxed in r²SCAN as a strained bulk crystal. Its band edges are those of a dielectric-dependent hybrid, which is PBE0 with its share of exact exchange set once to the inverse of the layer's electronic permittivity in r²SCAN. r²SCAN adds the shifts from a finer k-mesh and from spin–orbit coupling. The potentials at the atoms of an r²SCAN superlattice line up the two layers, whose middles are held while the interfaces relax, and the barriers are the mean of its two interfaces'."}, "check_against_measurements": {"summary": "The barrier for holes was compared with five measured junctions (Schafranek et al., 2011; Treske et al., 2015; Baniecki et al., 2017; Kim et al., 2019; Hoffmann et al., 2026), which are too few for a verdict. Two of the five are photoemission values that their authors think 0.3 and 0.4 eV too small, and two more junctions were left out since laboratories disagree. Its mean error was 0.58 eV in a value, more than the measured values' mean size of 0.34 eV, and 0.43 eV in a change between two junctions, which beats predicting no change (0.73 eV) only through one of the five. Two barriers calculated as 1.1 eV were measured as 0.16 and 0.30 eV, and one calculated as −0.54 eV as 0.15 eV. HSE06, which hadn't been chosen beforehand, did better on the same five, with 0.37 eV in a value and 0.16 eV in a change. The barrier for electrons did worse than predicting no change, with a mean error of 1.2 eV on six junctions, whose values were derived from valence offsets and gaps, or from tunnelling fits that their authors call underestimates (Kim et al., 2017 and 2019; Cho et al., 2021). Alloys and the gaps are unchecked.", "properties": {"barrier for holes": {"bar": "missed, with too few cases, an error in a change of 0.43 eV, against a bar of 0.35 and 0.73 for predicting no change, and an error in a value of 0.58 eV, against a bar of 0.17", "least_change_taken_as_resolved": "0.75 eV"}}, "failed": {"barrier for electrons": "an error in a change of 0.83 eV, against a bar of 0.13 and 0.27 for predicting no change"}}, "warnings": "An alloy is one small ordered cell, the interfaces are undoped, and the atoms don't vibrate. Whether a layer could be grown, or would relax its strain, separate or take another structure, is untested. Each bulk layer keeps a centre of inversion, so a ferroelectric is calculated unpolarised. The superlattice's free planes can polarise. In five junctions with a titanate, barring their moves in the plane changed the r²SCAN line-up by up to 0.05 eV. Relaxed in the DFT code's r²SCAN, eleven alloys' lattice constants lay from 0.1% below to 0.8% above the interpolated ones, so an alloy's strains can be out by that much. Two B cations in equal amounts are in rock-salt order, whose gap may be far from a random alloy's. The layers share an AO plane at one interface and a BO₂ plane at the other, and the barriers are the mean of the two. Those planes leave no charge even where the cations' valences differ, so any electron gas is left out.", "definitions": "The barrier for electrons is the second layer's conduction edge less the first's, and that for holes is the first's valence edge less the second's. Of the four methods, the last is the result, and the only one that the check against measurements speaks of. The substrate only sets the lattice in the plane. Strain is positive under tension, against a lattice that in an alloy is interpolated linearly between calculated ones.", "barriers_from_the_first_layer_into_the_second_eV": {"r²SCAN": {"electrons": 0.616, "holes": -0.602}, "HSE06": {"electrons": 0.47, "holes": -0.743}, "dielectric-dependent hybrid": {"electrons": 0.309, "holes": -1.044}, "that hybrid with spin–orbit coupling": {"electrons": -0.387, "holes": -1.029}}, "calculated_alignment": "straddling (type I)", "layers": [{"material": "K₀.₅Na₀.₅Ta₀.₅Sb₀.₅O₃", "is_an_ordered_model_of_an_alloy": true, "strains_along_the_cell_vectors_in_the_plane_percent": [-2.08, -2.08], "principal_strains_in_the_plane_percent": [-2.08, -2.08], "strain_along_the_growth_percent": 1.68, "mean_bonds_A": {"Ta–O": 1.965, "Sb–O": 1.959}, "mean_B_O_B_angles_degrees": {"in the plane": 162.1, "across the plane": 169.4}, "electronic_permittivity_r2scan": 4.04, "share_of_exact_exchange": 0.247, "orbitals_of_the_edges_r2scan": {"valence": {"O 2p": 0.999}, "conduction": {"O 2s": 0.17, "O 2p": 0.129, "Ta 6s": 0.009, "Ta 5d": 0.365, "Sb 5s": 0.325}}, "gap_eV": {"r²SCAN": 3.658, "HSE06": 4.742, "dielectric-dependent hybrid": 5.476, "that hybrid with spin–orbit coupling": 5.469}, "structure_before_relaxing_A": {"symbols": ["O", "O", "O", "O", "O", "O", "O", "O", "O", "O", "O", "O", "Ta", "Sb", "Sb", "Ta", "K", "Na", "K", "Na"], "cell": [[5.426, 0.0, 0.0], [0.0, 5.426, 0.0], [0.0, 0.0, 7.936241]], "positions": [[1.22085, 1.49215, -0.198385], [3.93385, 1.22085, 0.198385], [1.49215, 4.20515, -0.198385], [4.20515, 3.93385, 0.198385], [0.271329, 0.0, 1.98406], [2.441671, 2.713, 1.98406], [1.22085, 1.49215, 4.166505], [3.93385, 1.22085, 3.769736], [1.49215, 4.20515, 4.166505], [4.20515, 3.93385, 3.769736], [-0.271329, 0.0, 5.952181], [2.984329, 2.713, 5.952181], [0.0, 0.0, 0.0], [2.713, 2.713, 0.0], [0.0, 0.0, 3.968121], [2.713, 2.713, 3.968121], [2.713, 0.0, 1.98406], [0.0, 2.713, 1.98406], [2.713, 0.0, 5.952181], [0.0, 2.713, 5.952181]]}, "structure_after_relaxing_A": {"symbols": ["O", "O", "O", "O", "O", "O", "O", "O", "O", "O", "O", "O", "Ta", "Sb", "Sb", "Ta", "K", "Na", "K", "Na"], "cell": [[5.426, 0.0, 0.0], [0.0, 5.426, 0.0], [-0.001104, -0.000606, 7.968294]], "positions": [[1.148634, 1.572768, 7.780432], [3.890159, 1.180469, -0.00215], [1.534737, 4.244924, 7.970444], [4.276261, 3.852626, 0.187862], [0.091543, 0.159379, 1.990546], [2.552219, 2.622088, 1.993577], [1.139121, 1.562942, 4.171968], [3.892989, 1.176957, 3.980699], [1.531906, 4.248436, 3.987595], [4.285775, 3.862452, 3.796326], [5.333353, -0.159985, 5.977748], [2.872677, 2.803306, 5.974717], [0.0, -0.0, 0.0], [2.713, 2.713, 0.0], [-0.000552, -0.000303, 3.984147], [2.712448, 2.712697, 3.984147], [2.752738, -0.040499, 1.992098], [0.04255, 2.669114, 1.991809], [2.672158, 0.039892, 5.976196], [-0.043655, 2.75628, 5.976485]]}}, {"material": "La₀.₅Bi₀.₅Al₀.₅Ga₀.₅O₃", "is_an_ordered_model_of_an_alloy": true, "strains_along_the_cell_vectors_in_the_plane_percent": [0.0, 0.0], "principal_strains_in_the_plane_percent": [0.0, 0.0], "strain_along_the_growth_percent": 0.43, "mean_bonds_A": {"Al–O": 1.914, "Ga–O": 1.984}, "mean_B_O_B_angles_degrees": {"in the plane": 159.5, "across the plane": 163.1}, "electronic_permittivity_r2scan": 5.16, "share_of_exact_exchange": 0.194, "orbitals_of_the_edges_r2scan": {"valence": {"O 2p": 0.91, "Bi 6s": 0.072}, "conduction": {"O 2s": 0.079, "O 2p": 0.087, "Al 3p": 0.006, "Ga 4p": 0.007, "La 5d": 0.06, "La 4f": 0.091, "Bi 6p": 0.665}}, "gap_eV": {"r²SCAN": 3.672, "HSE06": 4.468, "dielectric-dependent hybrid": 4.741, "that hybrid with spin–orbit coupling": 4.052}, "structure_before_relaxing_A": {"symbols": ["O", "O", "O", "O", "O", "O", "O", "O", "O", "O", "O", "O", "Al", "Ga", "Ga", "Al", "La", "Bi", "La", "Bi"], "cell": [[5.426, 0.0, 0.0], [0.0, 5.426, 0.0], [0.0, 0.0, 7.674]], "positions": [[1.22085, 1.49215, -0.191838], [3.93385, 1.22085, 0.191838], [1.49215, 4.20515, -0.191838], [4.20515, 3.93385, 0.191838], [0.271317, 0.0, 1.9185], [2.441683, 2.713, 1.9185], [1.49215, 1.22085, 4.028838], [4.20515, 1.49215, 3.645162], [1.22085, 3.93385, 4.028838], [3.93385, 4.20515, 3.645162], [-0.271317, 0.0, 5.7555], [2.984317, 2.713, 5.7555], [0.0, 0.0, 0.0], [2.713, 2.713, 0.0], [0.0, 0.0, 3.837], [2.713, 2.713, 3.837], [2.713, 0.0, 1.9185], [0.0, 2.713, 1.9185], [2.713, 0.0, 5.7555], [0.0, 2.713, 5.7555]]}, "structure_after_relaxing_A": {"symbols": ["O", "O", "O", "O", "O", "O", "O", "O", "O", "O", "O", "O", "Al", "Ga", "Ga", "Al", "La", "Bi", "La", "Bi"], "cell": [[5.426, 0.0, 0.0], [0.0, 5.426, 0.0], [0.013543, -0.092392, 7.707155]], "positions": [[1.132453, 1.453723, 7.505118], [3.863991, 1.101849, 0.028067], [1.575553, 4.231759, 7.679088], [4.30709, 3.879885, 0.202037], [0.172179, 0.208306, 1.889392], [2.462358, 2.559891, 1.962347], [1.619189, 1.103829, 4.02444], [4.28118, 1.562195, 3.806361], [1.158363, 3.771413, 3.900794], [3.820355, 4.229778, 3.682714], [5.267365, -0.300698, 5.817763], [2.977185, 2.773716, 5.744808], [-0.0, 0.0, 0.0], [2.713, 2.713, -0.0], [0.006772, -0.046196, 3.853577], [2.719772, 2.666804, 3.853577], [2.736011, -0.039332, 1.910697], [0.132585, 2.53694, 1.937121], [2.703532, -0.053061, 5.796458], [-0.119042, 2.796668, 5.770033]]}}], "superlattice": {"thicknesses_A": {"K₀.₅Na₀.₅Ta₀.₅Sb₀.₅O₃": 21.9, "La₀.₅Bi₀.₅Al₀.₅Ga₀.₅O₃": 25.0}, "atoms_held": [1, 3, 6, 8, 11, 14, 17, 20, 23, 26, 29, 31, 34, 36, 39, 42, 45, 48, 51, 53, 56, 59, 63, 66, 70, 73, 76, 79, 82, 85, 89, 92, 95, 98, 102, 105, 108, 111, 115, 118], "structure_before_relaxing_A": {"symbols": ["O", "O", "O", "O", "O", "O", "O", "O", "O", "O", "O", "O", "O", "O", "O", "O", "O", "O", "O", "O", "O", "O", "O", "O", "O", "O", "O", "O", "O", "O", "O", "O", "O", "Ta", "Ta", "Ta", "Sb", "Sb", "Sb", "Sb", "Sb", "Ta", "Ta", "Ta", "K", "K", "K", "Na", "Na", "Na", "K", "K", "Na", "Na", "Na", "O", "O", "O", "O", "O", "O", "O", "O", "O", "O", "O", "O", "O", "O", "O", "O", "O", "O", "O", "O", "O", "O", "O", "O", "O", "O", "O", "O", "O", "O", "O", "O", "O", "O", "O", "O", "O", "O", "O", "Al", "Al", "Al", "Ga", "Ga", "Ga", "Ga", "Ga", "Ga", "Ga", "Al", "Al", "Al", "La", "La", "La", "Bi", "Bi", "Bi", "La", "La", "La", "La", "Bi", "Bi", "Bi"], "cell": [[5.426, 0.0, 0.0], [0.0, 5.426, 0.0], [0.040979, -0.30194, 46.961062]], "positions": [[1.190717, 1.271434, 46.7732], [1.148634, 1.572768, 7.780432], [1.14753, 1.572162, 15.748726], [3.889055, 1.179863, 7.966144], [3.887951, 1.179257, 15.934438], [1.535841, 4.24553, 0.00215], [1.534737, 4.244924, 7.970444], [1.533633, 4.244318, 15.938738], [4.275157, 3.85202, 8.156156], [4.274053, 3.851414, 16.12445], [0.091543, 0.159379, 1.990546], [0.090439, 0.158773, 9.95884], [0.089335, 0.158167, 17.927134], [2.552219, 2.622088, 1.993577], [2.551115, 2.621482, 9.961871], [2.550011, 2.620876, 17.930165], [1.139121, 1.562942, 4.171968], [1.138017, 1.562336, 12.140262], [1.136913, 1.56173, 20.108556], [3.892989, 1.176957, 3.980699], [3.891885, 1.176351, 11.948993], [3.890781, 1.175745, 19.917287], [1.531906, 4.248436, 3.987595], [1.530802, 4.24783, 11.955889], [1.529698, 4.247224, 19.924183], [4.285775, 3.862452, 3.796326], [4.284671, 3.861846, 11.76462], [4.283567, 3.86124, 19.732914], [5.333353, 5.266015, 5.977748], [5.332249, 5.265409, 13.946042], [2.872677, 2.803306, 5.974717], [2.871573, 2.8027, 13.943011], [2.870469, 2.802094, 21.911305], [0.0, 0.0, 0.0], [5.424896, -0.000606, 7.968294], [5.423792, -0.001212, 15.936588], [2.711896, 2.712394, 7.968294], [2.710792, 2.711788, 15.936588], [5.425448, -0.000303, 3.984147], [5.424344, -0.000909, 11.952441], [5.42324, -0.001515, 19.920735], [2.712448, 2.712697, 3.984147], [2.711344, 2.712091, 11.952441], [2.71024, 2.711485, 19.920735], [2.752738, 5.385501, 1.992098], [2.751634, -0.041105, 9.960392], [2.75053, -0.041711, 17.928686], [0.04255, 2.669114, 1.991809], [0.041446, 2.668508, 9.960103], [0.040342, 2.667902, 17.928397], [2.672158, 0.039892, 5.976196], [2.671054, 0.039286, 13.94449], [5.382345, 2.75628, 5.976485], [5.381241, 2.755674, 13.944779], [5.380137, 2.755068, 21.913073], [1.11926, 1.521351, 23.63756], [1.132803, 1.428959, 31.344715], [1.146346, 1.336567, 39.05187], [3.864341, 1.077085, 23.867664], [3.877884, 0.984693, 31.574819], [3.891427, 0.892301, 39.281974], [3.863991, 1.101849, 0.028067], [1.56236, 4.299387, 23.81153], [1.575903, 4.206995, 31.518685], [1.589446, 4.114603, 39.22584], [4.30744, 3.855121, 24.041634], [4.320983, 3.762729, 31.748789], [4.334526, 3.670337, 39.455944], [4.30709, 3.879885, 0.202037], [0.172529, 0.183542, 25.728989], [0.186072, 0.09115, 33.436144], [0.199615, -0.001242, 41.143299], [2.462708, 2.535127, 25.801944], [2.476251, 2.442735, 33.509099], [2.489794, 2.350343, 41.216254], [1.619539, 1.079065, 27.864037], [1.633082, 0.986673, 35.571192], [1.646625, 0.894281, 43.278347], [4.28153, 1.537431, 27.645958], [4.295073, 1.445039, 35.353113], [4.308616, 1.352647, 43.060268], [1.158713, 3.746649, 27.740391], [1.172256, 3.654257, 35.447546], [1.185799, 3.561865, 43.154701], [3.820705, 4.205014, 27.522311], [3.834248, 4.112622, 35.229466], [3.847791, 4.02023, 42.936621], [5.254172, 5.19293, 21.950205], [5.267715, 5.100538, 29.65736], [5.281258, 5.008146, 37.364515], [5.294801, 4.915754, 45.07167], [2.977535, 2.748952, 29.584405], [2.991078, 2.65656, 37.29156], [3.004621, 2.564168, 44.998715], [5.42635, -0.024764, 23.839597], [5.439893, -0.117156, 31.546752], [5.453436, -0.209548, 39.253907], [2.71335, 2.688236, 23.839597], [2.726893, 2.595844, 31.546752], [2.740436, 2.503452, 39.253907], [2.713, 2.713, 0.0], [5.433122, -0.07096, 27.693174], [5.446665, -0.163352, 35.400329], [5.460208, -0.255744, 43.107484], [2.720122, 2.64204, 27.693174], [2.733665, 2.549648, 35.400329], [2.747208, 2.457256, 43.107484], [2.736361, -0.064096, 25.750294], [2.749904, -0.156488, 33.457449], [2.763447, -0.24888, 41.164604], [0.132935, 2.512176, 25.776718], [0.146478, 2.419784, 33.483873], [0.160021, 2.327392, 41.191028], [2.690339, 0.014567, 21.9289], [2.703882, -0.077825, 29.636055], [2.717425, -0.170217, 37.34321], [2.730968, -0.262609, 45.050365], [5.307308, 2.771904, 29.60963], [5.320851, 2.679512, 37.316785], [5.334394, 2.58712, 45.02394]]}, "structure_after_relaxing_A": {"symbols": ["O", "O", "O", "O", "O", "O", "O", "O", "O", "O", "O", "O", "O", "O", "O", "O", "O", "O", "O", "O", "O", "O", "O", "O", "O", "O", "O", "O", "O", "O", "O", "O", "O", "Ta", "Ta", "Ta", "Sb", "Sb", "Sb", "Sb", "Sb", "Ta", "Ta", "Ta", "K", "K", "K", "Na", "Na", "Na", "K", "K", "Na", "Na", "Na", "O", "O", "O", "O", "O", "O", "O", "O", "O", "O", "O", "O", "O", "O", "O", "O", "O", "O", "O", "O", "O", "O", "O", "O", "O", "O", "O", "O", "O", "O", "O", "O", "O", "O", "O", "O", "O", "O", "O", "Al", "Al", "Al", "Ga", "Ga", "Ga", "Ga", "Ga", "Ga", "Ga", "Al", "Al", "Al", "La", "La", "La", "Bi", "Bi", "Bi", "La", "La", "La", "La", "Bi", "Bi", "Bi"], "cell": [[5.426, 0.0, 0.0], [0.0, 5.426, 0.0], [0.040979, -0.30194, 46.961062]], "positions": [[1.292781, 1.166294, 46.660528], [1.148634, 1.572768, 7.780432], [1.146936, 1.565607, 15.727771], [3.889055, 1.179863, 7.966144], [3.895197, 1.183863, 15.936217], [1.558543, 4.230866, -0.118147], [1.534737, 4.244924, 7.970444], [1.522083, 4.23564, 15.936379], [4.275157, 3.85202, 8.156156], [4.265243, 3.858488, 16.129269], [0.111771, 0.204074, 2.034094], [0.090439, 0.158773, 9.95884], [0.107507, 0.185606, 17.935374], [2.529242, 2.610003, 2.038641], [2.551115, 2.621482, 9.961871], [2.51445, 2.598093, 17.914772], [1.11888, 1.578466, 4.229256], [1.138017, 1.562336, 12.140262], [1.146487, 1.550182, 20.178752], [3.889248, 1.177409, 3.986918], [3.891885, 1.176351, 11.948993], [3.806207, 1.044881, 19.982286], [1.529868, 4.273792, 3.988184], [1.530802, 4.24783, 11.955889], [1.643958, 4.321938, 19.994734], [4.285842, 3.881255, 3.786852], [4.284671, 3.861846, 11.76462], [4.355871, 3.775706, 19.611021], [5.321327, 5.249038, 6.001186], [5.332249, 5.265409, 13.946042], [2.881092, 2.813019, 5.987806], [2.871573, 2.8027, 13.943011], [2.928495, 2.843468, 21.832014], [0.021854, -0.000654, 0.140082], [5.424896, -0.000606, 7.968294], [5.42416, -0.002671, 15.92436], [2.711896, 2.712394, 7.968294], [2.707843, 2.707842, 15.929581], [5.420818, 0.008889, 4.045401], [5.424344, -0.000909, 11.952441], [5.433552, -0.034084, 19.916752], [2.700244, 2.716046, 3.957385], [2.711344, 2.712091, 11.952441], [2.743079, 2.696538, 19.915543], [2.771061, 5.375407, 1.964588], [2.751634, -0.041105, 9.960392], [2.760787, -0.059875, 17.905684], [0.037733, 2.691977, 2.044857], [0.041446, 2.668508, 9.960103], [0.062938, 2.642923, 17.851213], [2.669022, 0.045073, 5.982851], [2.671054, 0.039286, 13.94449], [5.365651, 2.760678, 6.000643], [5.381241, 2.755674, 13.944779], [5.399858, 2.737764, 22.214911], [1.294965, 1.357659, 23.635361], [1.132803, 1.428959, 31.344715], [1.153594, 1.329043, 39.041734], [4.006631, 1.226926, 23.885455], [3.877884, 0.984693, 31.574819], [3.900082, 0.899374, 39.265149], [3.92336, 1.181269, -0.123565], [1.432605, 4.172368, 23.8616], [1.575903, 4.206995, 31.518685], [1.57929, 4.102342, 39.221048], [4.099109, 4.076798, 24.053582], [4.320983, 3.762729, 31.748789], [4.326733, 3.678252, 39.447307], [4.308435, 3.839933, 0.16307], [0.187692, 0.211126, 25.748321], [0.186072, 0.09115, 33.436144], [0.198825, 0.001997, 41.113742], [2.453871, 2.514328, 25.821587], [2.476251, 2.442735, 33.509099], [2.495859, 2.334303, 41.191227], [1.620301, 1.084703, 27.896713], [1.633082, 0.986673, 35.571192], [1.653644, 0.882865, 43.247199], [4.302745, 1.573182, 27.635672], [4.295073, 1.445039, 35.353113], [4.323559, 1.353379, 43.046974], [1.134414, 3.735973, 27.724081], [1.172256, 3.654257, 35.447546], [1.179232, 3.54994, 43.100996], [3.799287, 4.231935, 27.535052], [3.834248, 4.112622, 35.229466], [3.855176, 4.017028, 42.869077], [5.266466, 5.191657, 21.866071], [5.268955, 5.103274, 29.656351], [5.281258, 5.008146, 37.364515], [5.287831, 4.891199, 44.998471], [2.977206, 2.753607, 29.584158], [2.991078, 2.65656, 37.29156], [3.030958, 2.603077, 44.943218], [5.428645, -0.040974, 23.834122], [5.439893, -0.117156, 31.546752], [5.45203, -0.208869, 39.237199], [2.736928, 2.702467, 23.850323], [2.726893, 2.595844, 31.546752], [2.743865, 2.501614, 39.238435], [2.711958, 2.701436, 0.118215], [5.430602, -0.063895, 27.694504], [5.446665, -0.163352, 35.400329], [5.467352, -0.268478, 43.047458], [2.716232, 2.650358, 27.695896], [2.733665, 2.549648, 35.400329], [2.743432, 2.456214, 43.077024], [2.73039, -0.043611, 25.750979], [2.749904, -0.156488, 33.457449], [2.76132, -0.247045, 41.131788], [0.141277, 2.505327, 25.755508], [0.146478, 2.419784, 33.483873], [0.165226, 2.337203, 41.144905], [2.69493, 0.002968, 22.150258], [2.704979, -0.078451, 29.644266], [2.717425, -0.170217, 37.34321], [2.738779, -0.285086, 44.998982], [5.311944, 2.767744, 29.585619], [5.320851, 2.679512, 37.316785], [5.289845, 2.540023, 44.940973]]}}, "run_times": ["r²SCAN relaxation of a strained layer in the DFT code, 4 runs (20 atoms): 45 to 76 s each on 16 vCPUs (Intel Xeon).", "r²SCAN bands and permittivity of a strained layer in the DFT code, 2 runs (20 atoms): 141 to 171 s each on 16 vCPUs (Intel Xeon).", "r²SCAN, HSE06, dielectric-dependent hybrid and spin–orbit levels of a strained layer in the DFT code, 2 runs (20 atoms): 156 to 196 s each on 16 vCPUs (Intel Xeon).", "r²SCAN relaxation of the superlattice (120 atoms): 266 s on 16 vCPUs (Intel Xeon)."]}